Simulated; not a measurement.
{"formula": "Mg5In6", "space_group": "P-1", "property": "plasma frequency and Fermi velocity", "method": {"name": "r²SCAN", "program": "The DFT code and BoltzTraP2 26.3.1", "known_error": "In our tests on 28 metals, its plasma frequencies missed the measured ones by 13% in the median and were mostly too high, most of all in the magnets Fe and FeSn, at 1.7 and 2.6 times the measured."}, "notes": ["BoltzTraP2 interpolated the bands from 8452 irreducible k-points. The sums over the Fermi surface are at 300 K, without spin–orbit coupling. The plasma frequency is Drude's, unscreened. All electrons are taken to have one mean free path λ, which isn't calculated. Correlations that make electrons heavier are left out.", "The remaining notes are on the crystal's structure and ground state.", "The crystal's structure is within 0.1 Å of space group C2/m."], "caution": "Some of these results are doubtful; see the notes after them.", "values": {"plasma_frequency_eV": 7.59, "rms_fermi_velocity_1e5_m_per_s": 12.0, "resistivity_times_mean_free_path_1e-16_ohm_m2": 10.9, "lowest_plasma_frequency_eV": 6.97, "highest_plasma_frequency_eV": 8.05, "resistivity_times_mean_free_path_along_best_axis_1e-16_ohm_m2": 9.98, "resistivity_times_mean_free_path_along_worst_axis_1e-16_ohm_m2": 12.2}, "structure": {"cell": {"a": 5.42, "b": 6.35, "c": 8.278, "alpha": 112.37, "beta": 91.09, "gamma": 89.9}, "sites": [["Mg", "1a", 0, 0, 0], ["Mg", "2i", 0.3213, 0.3369, 0.674], ["Mg", "2i", 0.3337, 0.8331, 0.6667], ["In", "2i", 0.1681, 0.4184, 0.3291], ["In", "2i", 0.1685, 0.9113, 0.3294], ["In", "2i", 0.5005, 0.745, 1]], "relaxed_in": "r²SCAN", "starting_structure": "a calculated one from the Alexandria database"}, "ground_state": {"method": "r²SCAN", "program": "dft", "energy_above_hull_meV_per_atom": 22, "magnetic_order": "none"}, "notes_on_the_results": {"notes": ["The plasma frequency is 8.05 eV at 4° from b, 7.72 at 17° from [10−1] and 6.97 at 27° from the normal to the bc plane, with a root mean square of 7.59. On their own k-mesh, these sums have 0.36 states per eV and atom at the Fermi level.", "The resistivity times λ is 9.98 × 10⁻¹⁶ Ω m² at 4° from b, 10.6 at 15° from [10−1] and 12.2 at 29° from the normal to the bc plane, with a harmonic mean of 10.9.", "These figures aren't quite converged: between the two densest k-meshes that were used, the lowest, the middle and the highest plasma frequency differ by 0.25, 0.23 and 0.29 eV, and their root mean square by 3%."]}, "run_times": {"this_property": ["r²SCAN single point with band energies, 13 runs (11 atoms, 192 k-points): from 16 s (bands at 148 k-points) to 57 s (bands at 2,113 k-points) on 16 vCPUs (AMD EPYC), summing to 7.5 min.", "BoltzTraP2, band interpolation and Boltzmann transport, 4 runs (11 atoms): from 9 s (7 bands, 148 irreducible k-points) to 78 s (8 bands, 2,994 irreducible k-points) on 4 vCPUs (AMD EPYC), summing to 2.0 min.", "BoltzTraP2, band interpolation and Boltzmann transport (11 atoms, 8 bands, 8,452 irreducible k-points): 3.1 min on 32 vCPUs (AMD EPYC).", "Together these used 3.8 vCPU-hours."]}}